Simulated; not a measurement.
{"formula": "Sc4Ga3Sn", "space_group": "Imm2", "property": "plasma frequency and Fermi velocity", "method": {"name": "r²SCAN", "program": "The DFT code and BoltzTraP2 26.3.1", "known_error": "In our tests on 28 metals, its plasma frequencies missed the measured ones by 13% in the median and were mostly too high, most of all in the magnets Fe and FeSn, at 1.7 and 2.6 times the measured."}, "notes": ["BoltzTraP2 interpolated the bands from 554 irreducible k-points. The sums over the Fermi surface are at 300 K, without spin–orbit coupling. The plasma frequency is Drude's, unscreened. All electrons are taken to have one mean free path λ, which isn't calculated. Correlations that make electrons heavier are left out."], "values": {"plasma_frequency_eV": 2.68, "rms_fermi_velocity_1e5_m_per_s": 2.77, "resistivity_times_mean_free_path_1e-16_ohm_m2": 21.1, "lowest_plasma_frequency_eV": 2.28, "highest_plasma_frequency_eV": 3.23, "resistivity_times_mean_free_path_along_best_axis_1e-16_ohm_m2": 15.2, "resistivity_times_mean_free_path_along_worst_axis_1e-16_ohm_m2": 26.4}, "structure": {"cell": {"a": 4.021, "b": 4.037, "c": 20.592}, "sites": [["Sc", "2a", 0, 0, 0], ["Sc", "2a", 0, 0, 0.3907], ["Sc", "2b", 0, 0.5, 0.1451], ["Sc", "2b", 0, 0.5, 0.759], ["Ga", "2a", 0, 0, 0.5262], ["Ga", "2a", 0, 0, 0.8627], ["Ga", "2b", 0, 0.5, 0.2836], ["Sn", "2b", 0, 0.5, 0.6149]], "relaxed_in": "r²SCAN", "starting_structure": "a calculated one, made by putting other elements into a structure from the Materials Project or the Crystallography Open Database and relaxing it with the learned potential PET-OMat"}, "ground_state": {"method": "r²SCAN", "program": "dft", "energy_above_hull_meV_per_atom": 28, "magnetic_order": "none"}, "notes_on_the_results": {"notes": ["The plasma frequency is 3.23 eV along b, 2.44 along a and 2.28 along c, with a root mean square of 2.68. On their own k-mesh, these sums have 0.75 states per eV and atom at the Fermi level.", "The resistivity times λ is 15.2 × 10⁻¹⁶ Ω m² along b, 26.0 along c and 26.4 along a, with a harmonic mean of 21.1."]}, "run_times": {"this_property": ["r²SCAN single point with band energies (8 atoms, 256 k-points, bands at 93 k-points): 28 s on 4 vCPUs (AMD EPYC).", "r²SCAN single point with band energies, 4 runs (8 atoms, 256 k-points): from 15 s (bands at 229 k-points) to 22 s (bands at 320 k-points) on 16 vCPUs (AMD EPYC), summing to 74 s.", "BoltzTraP2, band interpolation and Boltzmann transport, 3 runs (8 atoms, 8 bands): from 3 s (93 irreducible k-points) to 4 s (554 irreducible k-points) on 4 vCPUs (AMD EPYC), summing to 11 s.", "Together these used 22 vCPU-minutes."]}}